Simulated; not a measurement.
{"material": "Rh(111) on LaGaO₃(100) (orthorhombic perovskite structure)", "family": "metal films on oxides and halides", "design": {"metal": "Rh(111)", "substrate": "LaGaO3(100)"}, "interface": "Rh(111) on LaGaO₃(100) (orthorhombic perovskite structure)", "metal_structure": "fcc", "model": "A clean film on a clean face, at 0 K. It is strained to a common cell with at least six of its atoms to a layer, and never to a smaller one or a multiple of that, even where the two lattices match, so it usually meets the face at many different sites. The work of adhesion is the work to part them, or twice the metal's surface energy if that is less. The contact angle follows from it by the Young–Dupré equation.", "method": "r²SCAN+rVV10 with PAW at 450 eV, in the DFT code. The learned potential PET-MAD searched for the face's reconstruction and the film's placing, and DFT relaxed the lowest that it found, with the ceramic's lower half held and the film's outer layers rigid. There is no dipole correction. Each material's crystal and surface energy, and an insulator's band edges, were calculated once beforehand, and aren't among this design's timed runs.", "check_against_measurements": {"summary": "The work of adhesion was compared with published wetting, mostly read at second hand (Harding 1970, Ogino 1973, Li 1992, Gladkikh 2015, and others). Nearly all is of liquid drops, whose works were divided by 0.78, the median ratio of the liquids' measured tensions to the calculated surface energies. On 46 pairs, changes were 0.73 J/m² off, against 0.84 for predicting none, but changes of substrate alone were no better than predicting none, and Fe, Co and Ni on silica came out about 1 J/m² too low. So the least change is supported only for a change of metal. A single contact angle, fitted to all pairs, does better, at 0.60. Pairs that reacted in the laboratory were left out, though some are allowed here, such as Ti on MgO. The angle was not scored, and the height and the barrier are unchecked. Three pairs that were found later, on Y₂O₃ and BaTiO₃, were missed by 0.4 to 0.6 J/m², and leave those figures nearly as they are. Only 16 of the listed crystals were compared, so the rest are unchecked, as are films of Sb, Bi and compounds.", "properties": {"work of adhesion": {"bar": "missed, with an error in a change of 0.73 J/m² where at most 0.45 was allowed, and 73% of signs right where 80% were needed", "least_change_taken_as_resolved": "0.8 J/m²"}}, "failed": {"a work of adhesion's change between two substrates": "an error in a change of 0.68 J/m², against a bar of 0.45 and 0.60 for predicting no change"}}, "work_of_adhesion_J_per_m2": 1.57, "work_to_part_J_per_m2": 1.57, "work_to_part_before_sides_relax_J_per_m2": 2.32, "work_to_part_by_PET_MAD_J_per_m2": 1.09, "given_back_as_sides_relax_J_per_m2": {"film": 0.15, "ceramic": 0.6}, "contact_angle_degrees": 114, "metal_surface_energy_J_per_m2": 2.67, "ceramic_surface_energy_mean_of_both_faces_J_per_m2": 1.59, "first_layer_above_highest_ceramic_atom_angstrom": 1.67, "first_layer_to_nearest_ceramic_atom": {"Rh–O": {"least_angstrom": 2.0, "mean_angstrom": 2.55, "film_atoms": 14, "film_atoms_near_the_least": 7, "near_means_within_angstrom": 0.35}, "Rh–La": {"least_angstrom": 2.95, "mean_angstrom": 3.47, "film_atoms": 14, "film_atoms_near_the_least": 3, "near_means_within_angstrom": 0.35}, "Rh–Ga": {"least_angstrom": 2.67, "mean_angstrom": 3.35, "film_atoms": 14, "film_atoms_near_the_least": 4, "near_means_within_angstrom": 0.35}}, "in_the_top_angstrom_of_a_cell_of_the_bare_face": "3 O and 1 La", "area_angstrom2": 85.4, "film_principal_strains": [0.0448, -0.0602], "angle_as_laid_between_film_shortest_in_plane_bond_and_face_shortest_repeat_degrees": 25.1, "k_mesh": [3, 3, 1], "electron_barrier_with_HSE06_edges_eV": 2.34, "ceramic_HSE06_gap_on_its_mesh_eV": 5.53, "barrier_range_over_the_middle_atoms_eV": 0.43, "barrier_definition": "The bulk's HSE06 conduction edge, lined up on the electrostatic potential at the slab's middle atoms, less the slab's r²SCAN+rVV10 Fermi level. The range is the span of those atoms' line-ups. That span is between single sites of a thin, relaxed slab, and isn't the mean's error. In 173 test designs the innermost atoms alone moved the mean by at most about 0.25 eV.", "bulk_HSE06_and_r2SCAN_edges_seconds_on_16_CPUs": 175, "crystals": ["LaGaO₃ is indexed in Pnma, with a = 5.481 Å, b = 7.755 Å, c = 5.508 Å, as DFT relaxed it. It started from the Crystallography Open Database's entry 1526869, which PET-MAD relaxed first."], "structure_relaxed_by_PET_MAD": {"cell_angstrom": [[-7.755, 5.508, 0.0], [-7.755, -5.508, 0.0], [0.0, 0.0, 29.677]], "elements": ["O", "O", "O", "O", "La", "La", "O", "O", "Ga", "Ga", "Ga", "Ga", "O", "O", "La", "La", "O", "O", "O", "O", "O", "O", "O", "O", "La", "La", "O", "O", "Ga", "Ga", "Ga", "Ga", "O", "O", "La", "La", "O", "O", "O", "O", "O", "O", "O", "O", "La", "La", "O", "O", "Ga", "Ga", "Ga", "Ga", "O", "O", "La", "La", "O", "O", "O", "O", "O", "O", "O", "O", "La", "La", "O", "O", "Ga", "Ga", "Ga", "Ga", "O", "O", "La", "La", "O", "O", "O", "O", "Rh", "Rh", "Rh", "Rh", "Rh", "Rh", "Rh", "Rh", "Rh", "Rh", "Rh", "Rh", "Rh", "Rh", "Rh", "Rh", "Rh", "Rh", "Rh", "Rh", "Rh", "Rh", "Rh", "Rh", "Rh", "Rh", "Rh", "Rh", "Rh", "Rh", "Rh", "Rh", "Rh", "Rh", "Rh", "Rh", "Rh", "Rh", "Rh", "Rh", "Rh", "Rh", "Rh", "Rh", "Rh", "Rh", "Rh", "Rh", "Rh", "Rh", "Rh", "Rh", "Rh", "Rh", "Rh", "Rh"], "positions_angstrom": [[-3.956, 1.738, 5.5], [-11.711, 1.738, 5.5], [-7.678, 1.739, 5.5], [-7.678, -3.769, 5.5], [-9.695, -2.87, 6.322], [-9.695, 2.637, 6.322], [-13.574, -0.383, 6.349], [-5.818, -0.383, 6.349], [-7.688, -5.351, 6.534], [-7.688, 0.156, 6.534], [-3.948, 0.156, 6.534], [-11.703, 0.156, 6.534], [-1.939, 0.157, 6.51], [-9.694, 0.157, 6.51], [-5.817, 2.717, 6.552], [-5.817, -2.79, 6.552], [-11.418, -1.52, 7.59], [-3.663, -1.52, 7.59], [-7.972, -1.52, 7.591], [-7.972, 3.988, 7.591], [-4.142, 1.181, 8.124], [-11.898, 1.181, 8.124], [-7.49, 1.181, 8.124], [-7.49, -4.326, 8.124], [-9.694, -0.07, 9.069], [-1.939, -0.07, 9.069], [-5.817, 3.125, 9.191], [-5.817, -2.382, 9.191], [-7.738, -2.735, 9.205], [-7.738, 2.772, 9.205], [-11.651, -2.735, 9.205], [-3.896, -2.735, 9.205], [-9.695, -3.085, 9.18], [-9.695, 2.422, 9.18], [-5.817, 0.006, 9.418], [-13.572, 0.006, 9.418], [-11.352, -1.256, 10.479], [-3.596, -1.256, 10.479], [-8.037, -1.256, 10.479], [-8.037, 4.251, 10.479], [-4.127, 1.534, 10.808], [-11.882, 1.522, 10.816], [-7.505, 1.531, 10.816], [-7.498, -3.983, 10.813], [-9.724, -2.724, 11.888], [-9.676, 2.759, 11.794], [-13.578, -0.319, 12.025], [-5.818, -0.333, 11.994], [-7.782, -5.524, 12.014], [-7.766, -0.002, 11.998], [-3.866, 0.001, 12.007], [-11.614, -0.012, 12.008], [-1.941, 0.355, 12.037], [-9.69, 0.318, 12.034], [-5.811, 2.704, 12.181], [-5.821, -2.802, 12.131], [-11.415, -1.522, 13.246], [-3.587, -1.603, 13.148], [-7.958, -1.537, 13.197], [-8.058, 3.902, 13.192], [-4.135, 1.196, 13.593], [-11.766, 1.223, 13.655], [-7.612, 1.225, 13.664], [-7.517, -4.309, 13.617], [-9.688, -0.024, 14.582], [-1.955, 0.009, 14.569], [-5.795, 3.056, 14.592], [-5.817, -2.535, 14.642], [-7.799, -2.73, 14.746], [-7.756, 2.794, 14.899], [-11.625, -2.784, 14.918], [-3.853, -2.675, 14.754], [-9.701, -3.06, 14.619], [-9.752, 2.395, 15.191], [-5.85, -0.051, 14.845], [-13.539, -0.065, 14.786], [-11.396, -0.969, 15.904], [-3.782, -0.994, 15.673], [-7.919, -1.109, 15.868], [-7.886, 4.553, 15.681], [-3.317, -0.778, 17.632], [-6.043, -0.309, 17.836], [-7.678, -2.376, 17.516], [-1.663, 1.231, 17.678], [-7.194, 1.943, 17.368], [-8.765, -0.035, 17.696], [-10.582, -1.933, 17.672], [-4.385, 1.584, 17.335], [-9.913, 2.292, 17.391], [-11.736, 0.389, 17.545], [-5.568, 3.879, 17.763], [-4.996, -2.745, 17.623], [-14.366, 0.789, 17.707], [-8.263, 4.331, 17.652], [-1.837, -0.333, 19.784], [-4.544, 0.044, 19.858], [-6.253, -1.908, 19.868], [-7.924, -3.852, 19.806], [-5.708, 2.371, 19.822], [-7.408, 0.467, 19.888], [-9.052, -1.532, 19.835], [-2.96, 2.035, 19.791], [-8.493, 2.811, 19.76], [-10.113, 0.838, 19.718], [-11.823, -1.126, 19.872], [-11.208, 3.183, 19.775], [-12.865, 1.242, 19.784], [-6.829, 4.771, 19.86], [-0.358, 0.117, 21.99], [-3.128, 0.51, 21.99], [-4.79, -1.457, 21.99], [-6.452, -3.424, 21.99], [-4.236, 2.87, 21.99], [-5.898, 0.904, 21.99], [-7.56, -1.063, 21.99], [-9.222, -3.03, 21.99], [-7.006, 3.264, 21.99], [-8.668, 1.297, 21.99], [-10.33, -0.67, 21.99], [-9.776, 3.657, 21.99], [-11.438, 1.69, 21.99], [-13.1, -0.277, 21.99], [-3.313, -0.932, 24.177], [-6.083, -0.539, 24.177], [-7.745, -2.506, 24.177], [-1.651, 1.035, 24.177], [-7.191, 1.822, 24.177], [-8.852, -0.146, 24.177], [-10.514, -2.112, 24.177], [-4.421, 1.428, 24.177], [-9.96, 2.215, 24.177], [-11.622, 0.248, 24.177], [-5.529, 3.788, 24.177], [-4.975, -2.899, 24.177], [-14.392, 0.641, 24.177], [-8.298, 4.182, 24.177]]}, "structure_relaxed_by_DFT": {"cell_angstrom": [[-7.755, 5.508, 0.0], [-7.755, -5.508, 0.0], [0.0, 0.0, 29.677]], "elements": ["O", "O", "O", "O", "La", "La", "O", "O", "Ga", "Ga", "Ga", "Ga", "O", "O", "La", "La", "O", "O", "O", "O", "O", "O", "O", "O", "La", "La", "O", "O", "Ga", "Ga", "Ga", "Ga", "O", "O", "La", "La", "O", "O", "O", "O", "O", "O", "O", "O", "La", "La", "O", "O", "Ga", "Ga", "Ga", "Ga", "O", "O", "La", "La", "O", "O", "O", "O", "O", "O", "O", "O", "La", "La", "O", "O", "Ga", "Ga", "Ga", "Ga", "O", "O", "La", "La", "O", "O", "O", "O", "Rh", "Rh", "Rh", "Rh", "Rh", "Rh", "Rh", "Rh", "Rh", "Rh", "Rh", "Rh", "Rh", "Rh", "Rh", "Rh", "Rh", "Rh", "Rh", "Rh", "Rh", "Rh", "Rh", "Rh", "Rh", "Rh", "Rh", "Rh", "Rh", "Rh", "Rh", "Rh", "Rh", "Rh", "Rh", "Rh", "Rh", "Rh", "Rh", "Rh", "Rh", "Rh", "Rh", "Rh", "Rh", "Rh", "Rh", "Rh", "Rh", "Rh", "Rh", "Rh", "Rh", "Rh", "Rh", "Rh"], "positions_angstrom": [[-3.956, 1.738, 5.5], [-11.711, 1.738, 5.5], [-7.678, 1.739, 5.5], [-7.678, -3.769, 5.5], [-9.695, -2.87, 6.322], [-9.695, 2.637, 6.322], [-13.574, -0.383, 6.349], [-5.818, -0.383, 6.349], [-7.688, -5.351, 6.534], [-7.688, 0.156, 6.534], [-3.948, 0.156, 6.534], [-11.703, 0.156, 6.534], [-1.939, 0.157, 6.51], [-9.694, 0.157, 6.51], [-5.817, 2.717, 6.552], [-5.817, -2.79, 6.552], [-11.418, -1.52, 7.59], [-3.663, -1.52, 7.59], [-7.972, -1.52, 7.591], [-7.972, 3.988, 7.591], [-4.142, 1.181, 8.124], [-11.898, 1.181, 8.124], [-7.49, 1.181, 8.124], [-7.49, -4.326, 8.124], [-9.694, -0.07, 9.069], [-1.939, -0.07, 9.069], [-5.817, 3.125, 9.191], [-5.817, -2.382, 9.191], [-7.738, -2.735, 9.205], [-7.738, 2.772, 9.205], [-11.651, -2.735, 9.205], [-3.896, -2.735, 9.205], [-9.695, -3.085, 9.18], [-9.695, 2.422, 9.18], [-5.817, 0.006, 9.418], [-13.572, 0.006, 9.418], [-11.352, -1.256, 10.479], [-3.596, -1.256, 10.479], [-8.037, -1.256, 10.479], [-8.037, 4.251, 10.479], [-4.142, 1.535, 10.795], [-11.896, 1.524, 10.803], [-7.498, 1.531, 10.805], [-7.492, -3.979, 10.801], [-9.729, -2.72, 11.891], [-9.667, 2.761, 11.8], [-13.583, -0.32, 12.0], [-5.818, -0.329, 11.982], [-7.786, -5.516, 12.0], [-7.77, 0.004, 11.994], [-3.863, 0.005, 11.993], [-11.619, -0.003, 11.993], [-1.941, 0.379, 12.003], [-9.694, 0.336, 12.002], [-5.812, 2.715, 12.164], [-5.827, -2.785, 12.116], [-11.425, -1.492, 13.227], [-3.564, -1.58, 13.133], [-7.975, -1.517, 13.193], [-8.062, 3.929, 13.172], [-4.128, 1.202, 13.565], [-11.787, 1.238, 13.63], [-7.631, 1.231, 13.638], [-7.517, -4.292, 13.598], [-9.719, -0.053, 14.554], [-1.944, 0.015, 14.552], [-5.805, 3.037, 14.578], [-5.819, -2.483, 14.609], [-7.793, -2.719, 14.739], [-7.765, 2.758, 14.911], [-11.64, -2.832, 14.948], [-3.854, -2.669, 14.716], [-9.703, -3.029, 14.589], [-9.764, 2.377, 15.173], [-5.84, -0.013, 14.816], [-13.555, -0.083, 14.731], [-11.467, -0.965, 15.896], [-3.77, -1.011, 15.653], [-7.922, -1.062, 15.876], [-7.885, 4.53, 15.647], [-3.306, -0.782, 17.595], [-6.027, -0.342, 17.743], [-7.683, -2.408, 17.455], [-1.659, 1.218, 17.631], [-7.188, 1.951, 17.417], [-8.761, -0.047, 17.611], [-10.558, -1.945, 17.611], [-4.365, 1.582, 17.331], [-9.894, 2.309, 17.399], [-11.678, 0.391, 17.527], [-5.534, 3.887, 17.682], [-4.973, -2.76, 17.589], [-14.344, 0.797, 17.659], [-8.234, 4.345, 17.613], [-1.821, -0.324, 19.742], [-4.563, 0.052, 19.806], [-6.243, -1.909, 19.812], [-7.916, -3.856, 19.761], [-5.693, 2.387, 19.768], [-7.374, 0.467, 19.83], [-9.024, -1.524, 19.776], [-2.944, 2.033, 19.757], [-8.471, 2.816, 19.723], [-10.092, 0.838, 19.676], [-11.793, -1.123, 19.821], [-11.196, 3.197, 19.734], [-12.847, 1.243, 19.759], [-6.797, 4.772, 19.795], [-0.335, 0.123, 21.935], [-3.105, 0.516, 21.935], [-4.766, -1.451, 21.935], [-6.428, -3.418, 21.935], [-4.212, 2.877, 21.935], [-5.874, 0.91, 21.935], [-7.536, -1.057, 21.935], [-9.198, -3.024, 21.935], [-6.982, 3.27, 21.935], [-8.644, 1.303, 21.935], [-10.306, -0.664, 21.935], [-9.752, 3.663, 21.935], [-11.414, 1.696, 21.935], [-13.076, -0.27, 21.935], [-3.289, -0.926, 24.122], [-6.059, -0.533, 24.122], [-7.721, -2.5, 24.122], [-1.627, 1.041, 24.122], [-7.167, 1.828, 24.122], [-8.829, -0.139, 24.122], [-10.491, -2.106, 24.122], [-4.397, 1.434, 24.122], [-9.937, 2.221, 24.122], [-11.599, 0.254, 24.122], [-5.505, 3.795, 24.122], [-4.951, -2.893, 24.122], [-14.368, 0.647, 24.122], [-8.275, 4.188, 24.122]]}, "run_times": ["search of a film's placings with PET-MAD (136 atoms): 97 s on 16 vCPUs (Intel Xeon).", "r²SCAN+rVV10 relaxation of a slab, 5 runs (56 to 136 atoms): 28 to 1,081 s each on 16 vCPUs (AMD EPYC, Intel Xeon).", "r²SCAN+rVV10 levels of a slab (136 atoms): 133 s on 16 vCPUs (AMD EPYC)."]}